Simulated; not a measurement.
{"formula": "CuScS2", "space_group": "P3m1", "property": "shifts of the vibrations at Γ with pressure", "method": {"name": "harmonic modes at Γ, from force constants by perturbation theory in r²SCAN, in cells with 2% less and more volume, with the shape and atoms relaxed", "program": "The DFT code, with our own scripts for the modes and their slopes", "known_error": "In our tests on 14 insulators without moments, half of 62 measured slopes, all under 10 cm⁻¹ per GPa, were met within 0.4, and nine in ten within 1.1."}, "notes": ["A Grüneisen parameter is −d ln ν/d ln V, and a slope is that times the frequency over the bulk modulus, both at zero pressure and 0 K.", "In our tests, two codes' Grüneisen parameters differed by up to 0.15 for lines above 170 cm⁻¹, and mostly by up to 0.4 for those from 90 to 150, and none under 90 was compared. For a line near 90 cm⁻¹ that pressure softens fast, they were −5.9 and −4.4.", "Polar modes are taken at their transverse frequencies.", "The remaining notes are on the crystal's structure and ground state.", "r²SCAN puts Cu's and Ag's filled d levels too high, so such a compound's gap is typically 0.6 to 1.1 eV too narrow, and can close."], "values": {"highest_mode_slope_cm-1_per_GPa": 6.1, "highest_mode_gruneisen_parameter": 1.51, "least_gruneisen_parameter_of_modes_from_50_cm-1": 1.26, "modes": [{"frequency_cm-1": 100, "symmetry": "E", "allowed_in": "Raman and infrared", "gruneisen_parameter": 2.4, "slope_cm-1_per_GPa": 2.6, "kinetic_energy_and_motion": "Cu 51%, Sc 30%, S 18%"}, {"frequency_cm-1": 182, "symmetry": "A1", "allowed_in": "Raman and infrared", "gruneisen_parameter": 2.39, "slope_cm-1_per_GPa": 4.8, "kinetic_energy_and_motion": "Cu 60%, S 25%, Sc 15%; stretches Cu–S"}, {"frequency_cm-1": 238, "symmetry": "E", "allowed_in": "Raman and infrared", "gruneisen_parameter": 3.01, "slope_cm-1_per_GPa": 7.9, "kinetic_energy_and_motion": "S 61%, Sc 31%; stretches Cu–S"}, {"frequency_cm-1": 252, "symmetry": "E", "allowed_in": "Raman and infrared", "gruneisen_parameter": 1.73, "slope_cm-1_per_GPa": 4.8, "kinetic_energy_and_motion": "S 84%"}, {"frequency_cm-1": 293, "symmetry": "A1", "allowed_in": "Raman and infrared", "gruneisen_parameter": 1.26, "slope_cm-1_per_GPa": 4.0, "kinetic_energy_and_motion": "S 59%, Sc 40%"}, {"frequency_cm-1": 371, "symmetry": "A1", "allowed_in": "Raman and infrared", "gruneisen_parameter": 1.51, "slope_cm-1_per_GPa": 6.1, "kinetic_energy_and_motion": "S 79%, Sc 19%; stretches Cu–S"}], "bulk_modulus_GPa": 91, "percent_change_of_axes_for_1_percent_of_volume": {"a": 0.33, "c": 0.34}}, "structure": {"cell": {"a": 3.735, "c": 5.997}, "sites": [["Cu", "1a", 0, 0, 0], ["Sc", "1b", "1/3", "2/3", 0.3989], ["S", "1a", 0, 0, 0.6232], ["S", "1c", "2/3", "1/3", 0.1401]], "relaxed_in": "r²SCAN", "starting_structure": "a measured one from the Crystallography Open Database"}, "ground_state": {"method": "r²SCAN", "program": "dft", "energy_above_hull_meV_per_atom": 0, "magnetic_order": "none"}, "notes_on_the_results": {"notes": ["A separate calculation of its harmonic spectrum, by frozen waves, found no imaginary mode at its own wavevectors."]}, "run_times": {"this_property": ["r²SCAN relaxation in a fixed cell, 5 runs (4 atoms, 700 k-points): from 12 s (1 step) to 31 s (4 steps) on 4 vCPUs (Intel Xeon), summing to 1.7 min.", "r²SCAN DFPT Γ-point phonons with their ground state, 3 runs (4 atoms, 243 k-points): 21 s each on 4 vCPUs (Intel Xeon), summing to 63 s.", "Together these used 11 vCPU-minutes."]}}